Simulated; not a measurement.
{"formula": "CsLiPuBr5", "space_group": "C2/c", "property": "magnetic ground state among collinear orders", "method": {"name": "r²SCAN+rVV10", "program": "dft", "known_error": "On compounds of Ce, Yb and the actinides in our tests, it told rightly whether a magnet has a net moment or is an antiferromagnet in 29 of 41, and gave moments to 30 of 43 that have no magnetic order."}, "notes": ["The moments are spins alone, and a site's is that within a sphere whose radius is about 0.4 of its atom's shortest bond.", "The values with spin–orbit coupling rest on a further run, with no atom moved and the spins started along c. All the others leave it out. A small change in an actinide's spin doesn't show that the coupling matters little.", "A partly filled 5f shell has several states in r²SCAN, and a calculation can end in one that is up to 0.1 eV per atom above the lowest, with another gap and another ranking of the magnetic orders.", "The moments on plutonium are the spins alone, without the orbital moment, which opposes the spin and is usually as large or larger. The real moments on plutonium, and their order, may be quite different, or they may vanish. With five 5f electrons plutonium's real moment is about 1 μB at most, and with six it is zero, so a larger spin here doesn't mean a larger real moment.", "r²SCAN puts the filled 5f levels of plutonium too high and the empty ones too low, so the real gap may be much wider than r²SCAN's, as it was by 1.5 to 2 eV in our tests of three dioxides.", "With spin–orbit coupling a gap in r²SCAN+rVV10 is usually too narrow, so it needn't be nearer the real one than the gap without."], "caution": "Some of these results are doubtful; see the notes after them.", "structure": {"cell": {"a": 9.26, "b": 12.861, "c": 10.528, "beta": 109.89}, "sites": [["Cs", "4e", 0, 0.3581, 0.25], ["Li", "4e", 0, 0.6904, 0.25], ["Pu", "4a", 0, 0, 0], ["Br", "4e", 0, 0.0867, 0.25], ["Br", "8f", 0.1075, 0.2024, 0.6035], ["Br", "8f", 0.193, 0.4218, 0.9396]], "relaxed_in": "r²SCAN+rVV10", "starting_structure": "a calculated one from the Alexandria database"}, "values": {"magnetic_order": "ferromagnetic", "kind_of_order_is_decided_in_this_method": false, "net_moment_μB_per_formula_unit": 5.0, "magnetisation_T": 0.2, "site_moments_μB": {"Pu": 4.8}, "with_spin_orbit": {"sizes_of_spin_moments_μB": {"Pu": 4.64}, "net_spin_moment_μB_per_formula_unit": 4.86}, "without_it_on_the_same_k_points": {"sizes_of_spin_moments_μB": {"Pu": 4.8}, "net_spin_moment_μB_per_formula_unit": 5.0}, "list_of_orders": [{"order": "parallel spins", "energy_meV_per_magnetic_atom": 0}, {"order": "spins opposed in none of the Pu–Pu pairs at 5.26 Å and half at 7.92 Å", "energy_meV_per_magnetic_atom": 0.0}, {"order": "spins opposed in none of the Pu–Pu pairs at 5.26 Å and all at 7.92 Å", "energy_meV_per_magnetic_atom": 0.0}, {"order": "spins opposed in half of the Pu–Pu pairs at 5.26 Å and none at 7.92 Å", "energy_meV_per_magnetic_atom": 1.6}, {"order": "spins opposed in all of the Pu–Pu pairs at 5.26 Å and all at 7.92 Å", "energy_meV_per_magnetic_atom": 3.9}]}, "ground_state": {"method": "r²SCAN+rVV10", "program": "dft", "energy_above_hull_meV_per_atom": 61}, "notes_on_the_results": {"notes": ["By their coarse meshes of k-points, the list's energies can be several meV off.", "The magnetic order is undecided, since the lowest states are too close to rank with confidence. One of them has opposed spins and no net moment, and the values are for another.", "This is the lowest state found from seven collinear starts. The list's distances and energies, per Pu, are from rougher runs with fewer k-points, on the structure relaxed from parallel spins. With the full k-points, and relaxed only where that promised a gain, the best other state lies 0.1 meV per Pu higher. In the rougher runs, an opposed order at +3.9 meV per Pu has a gap in r²SCAN+rVV10 that is 0.11 eV wider than parallel spins'. The list leaves out further states, from +1.8 up.", "A run with spin–orbit coupling can settle in several states, so it was started both afresh and from the saved density of a run without the coupling. The two ended 5 meV per Pu atom apart, which is too close to rank. The values with the coupling are those of the start from the density, and the fresh start had a gap of 0.72 eV. These starts can't rule out a still lower state. Each run that read the density was on the DFT code, and its time includes a repeat of the run that saved it."]}}